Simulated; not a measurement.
{"formula": "In0.25Dy0.75TaO4", "space_group": "P2/c", "property": "random alloy", "of": {"alloy": "In1-xDyxTaO4", "x": 0.75}, "method": {"name": "r²SCAN on a special quasirandom cell of 120 atoms, at 0 K and without the entropy of mixing; the gap is HSE06's without spin–orbit coupling, self-consistent on one k-point, plus what a dense mesh adds in the end members, and with degenerate band edges averaged", "program": "Our DFT code, and icet 4.0 for the arrangement"}, "notes": ["Real 4f levels can lie within the gap, and absorb light below it.", "In our tests two codes' mixing energies differed by up to 1.3 meV per atom, which here would be 0.04 eV in the interaction parameter.", "Holding 4f in the core leaves false steps in volume: in our tests on insulators it was about 2% too large with Pr or Nd and 1 to 2% too small with Dy to Tm, against about 0.5% too large with La, Y or Lu. So the end members' difference in size, and the mixing energy that comes from it, can be far off where that difference is small.", "The distances are means over each shared site's 6 nearest atoms.", "Dy is calculated as trivalent, with its 4f electrons held in the core, so their moment and levels are left out. Its PAW file is pslibrary's, regenerated with an added f projector that was set by agreement with VASP.", "Holding 4f in the core leaves false steps in formation energy from one lanthanide to the next. In our tests against measurement, and relative to La₂O₃, the sesquioxides in plain r²SCAN are bound too weakly by 0.4 eV for each Pr, 0.25 for Nd and 0.1 for Sm, and too strongly by up to 0.1 for Tb to Er and 0.2 for Tm. Gd's and Lu's, with 4f in the valence, are 0.15 and 0.2 too weak on that scale. The steps are smaller in alloys. A frozen 4f shell overstates the lanthanides' contraction. In our r²SCAN tests against measured cells, insulators' volumes were typically 2% too large with Pr or Nd and 1 to 2% too small with Dy to Tm, against 0.5% too large with Y, La or Lu.", "Coordinates of k are in the reciprocal axes of the conventional cell."], "caution": "Some of these results are doubtful; see the notes after them.", "values": {"band_gap_eV": 5.52, "band_gap_with_spin_orbit_eV": null, "gap_type": null, "bowing_at_this_x_eV": null, "end_members_gaps_in_this_structure_eV": {"InTaO4": 5.32}, "mixing_energy_meV_per_atom": 16.1, "interaction_parameter_eV_per_shared_site": 0.515, "formation_energy_eV_per_atom": -3.332, "density_g_per_cm3": 8.89, "volume_Å3_per_atom": 12.32, "volume_above_vegards_law_percent": 1.1, "mean_nearest_neighbour_distances_Å": {"In–O": 2.2, "Dy–O": 2.29}}, "structure": {"cell": {"a": 5.062, "b": 5.597, "c": 5.238, "beta": 95.06}, "sites": [[{"In": 0.25, "Dy": 0.75}, "2e", 0, 0.2178, 0.25], ["Ta", "2f", 0.5, 0.6878, 0.25], ["O", "4g", 0.2463, 0.0991, 0.6006], ["O", "4g", 0.2777, 0.4198, 0.0216]], "relaxed_in": "r²SCAN", "starting_structure": "one between the relaxed InTaO4 and DyTaO4, both begun in the structure of InTaO4, which is a measured one from the Crystallography Open Database"}, "ground_state": {"method": "r²SCAN", "program": "our DFT code", "energy_above_hull_meV_per_atom": 16}, "notes_on_the_results": {"notes": ["Those differ slightly, which adds to the error of any difference between the runs, and can by itself fail a check.", "The conduction bottom has only 27% of its weight at zone-boundary point k = (0, 0.5, 0), unlike an end member's, so the gap counts as neither direct nor indirect. It may be narrower in a larger cell.", "The gap with spin–orbit coupling isn't given, since our DFT code can't add it with the PAW data that hold the 4f electrons of Dy in the core.", "The bowing has no value, since the end members' structures differ too much. Taken as they stand, the gaps would give 2.30 eV.", "That figure is of the gap from Γ to zone-boundary point k = (0, 0.5, 0), which is 5.75 eV in InTaO4 and 6.02 in DyTaO4.", "In the form that it relaxes to, DyTaO4 has a gap of 5.69 eV.", "DyTaO4 keeps this space group, but differs much from InTaO4 in its atoms' places or its cell's shape, and the mixing energy and Vegard's law are taken from that form.", "The structure is the supercell's average, in InTaO4's symmetry, and the atoms lie up to 0.27 Å from its sites. A learned potential took the relaxation's first steps, and DFT finished it.", "The formation energy is relative to hcp Dy (taken without spin, though weak 5d moments would lower that metal by about 20 meV per atom in r²SCAN with 4f frozen), tetragonal In, bcc Ta and O₂ molecules."], "on_the_method": {"known_error": "In our tests on 35 oxides of early transition metals to which it gave over 4 eV, HSE06's gap was always wider than the measured one, mostly an edge of absorption, by 1.0 eV on average."}}, "run_times": {"this_property": ["Our DFT code, r²SCAN single point, 3 runs (12 atoms): from 5 s (48 k-points) to 14 s (72 k-points, spin-polarised) on 4 vCPUs (Intel Xeon), summing to 30 s.", "Our DFT code, r²SCAN relaxation (12 atoms, 72 k-points, 6 steps): 8 s on 4 vCPUs (Intel Xeon).", "Our DFT code, r²SCAN single point with band energies (12 atoms, 72 k-points, bands at 149 k-points): 15 s on 16 vCPUs (Intel Xeon).", "Our DFT code, r²SCAN single point with band energies, 2 runs (12 atoms, 72 k-points): 6 s (bands at 20 k-points) and 7 s (bands at 21 k-points) on 4 vCPUs (Intel Xeon).", "Our DFT code, r²SCAN+SOC single point with band energies (12 atoms, 48 k-points, bands at 16 k-points): 6 s on 16 vCPUs (AMD EPYC).", "The learned potential PET-OMat, first guess at the structure, which DFT may not use (12 atoms): 6 s on 4 vCPUs (AMD EPYC).", "Our DFT code, r²SCAN single point, 5 runs (12 atoms): from 7 s (80 k-points) to 21 s (54 k-points, spin-polarised) on 4 vCPUs, summing to 71 s.", "Our DFT code, r²SCAN relaxation, 3 runs (12 atoms): from 17 s (48 k-points, 2 steps) to 31 s (36 k-points, 9 steps) on 4 vCPUs (Intel Xeon), summing to 72 s.", "Our DFT code, r²SCAN relaxation (120 atoms, 2×2×2 k-mesh, 6 steps): 2.3 min on 16 vCPUs (Intel Xeon).", "Our DFT code, r²SCAN single point with band energies, 2 runs: 11 s (12 atoms, 72 k-points, bands at 148 k-points) and 80 s (120 atoms, 1 k-point, bands at 10 k-points) on 16 vCPUs (Intel Xeon).", "Our DFT code, r²SCAN single point with band energies, 2 runs (12 atoms, 72 k-points): 15 s (bands at 44 k-points) and 17 s (bands at 39 k-points) on 4 vCPUs (Intel Xeon).", "The learned potential PET-OMat, relaxations of the shaken end members, with the choice of their supercell (120 atoms): 38 s on 4 vCPUs (AMD EPYC).", "Our DFT code, HSE06 single point with band energies, 2 runs (12 atoms, bands at 8 k-points): 20 s (36 k-points) and 20 s (10 k-points) on 16 vCPUs (Intel Xeon).", "Our DFT code, HSE06 single point with band energies, 2 runs (12 atoms, bands at 8 k-points): 56 s (40 k-points) and 2.0 min (10 k-points) on 16 vCPUs (Intel Xeon).", "icet and the learned potential PET-OMat, search for a special quasirandom structure, and its relaxation to start DFT from (120 atoms): 67 s on 4 vCPUs (AMD EPYC).", "Our DFT code, HSE06 single point with unfolded bands (120 atoms, 1 k-point, bands at 8 k-points): 66 min on 16 vCPUs (Intel Xeon).", "Together these used 20 vCPU-hours.", "Of these, the runs added for a random alloy's supercell (methods run: r²SCAN, a learned potential, HSE06) used 20 vCPU-hours.", "A calculation may also rest on runs that weren't added for it.", "Its runs, timed or not, include those on its pure end members."]}}